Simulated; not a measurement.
{"film": "amorphous InGaZnO₄ (cooled at 3 K/ps)", "defect": "one H in an oxygen vacancy", "method": "Plane-wave PAW DFT in VASP 6.6.1, with the potentials In_d, Ga_d_GW, Zn, O and H, at 450 eV, in a periodic amorphous cell of about 72 metal atoms, made self-consistent at the one k-point (¼, ¼, ¼). Each run begins with a rough one in PBEsol, which in a charged cell gives a BRMIX warning, as it starts from neutral atoms. Every run is a single point at a structure that r²SCAN relaxed in our DFT code, in a cell that a learned potential had quenched. A defect's structure is a minimum from a search about one site. It needn't be the lowest there, nor its charge the stable one. The cell has one defect for about 100 O, and a uniform background cancels any charge. Its O are matched to the perfect film's by the least movement, which also names any vacant site, and a distance from the defect is from the nearest of that site and its H. r²SCAN and LAK are meta-GGAs, and HSE06 is a screened hybrid. A quadrupole coupling, as NMR sees it, is C_Q = eQV_zz/h, where V_zz is the largest principal value in size of the electric field gradient at the nucleus, with the atoms at rest and no spin. η is that tensor's asymmetry, from 0 to 1, and near 1 the sign of C_Q means little. Q is 2.85783 for ²H, −25.58 for ¹⁷O, 772 for ¹¹⁵In, 107 for ⁷¹Ga and 122 for ⁶⁷Zn, in mb (Pyykkö, Mol. Phys. 116, 1328, 2018), the last good to 8%. The cores are frozen, so their polarisation is left out. The atoms described are any H, any hydroxyl's O, the nearest metal to any H on metal and, where electrons are trapped, the nearby metal or pair of metals whose spheres gain most s electrons in r²SCAN. Beside an H, those must also match the metals that hold the electrons in our DFT code. If that leaves no O or no metal, the most changed one is added, which is that within 4 Å whose 1s level the defect moves most, up or down. In, Ga and Zn count as bonded to O within 2.65, 2.35 and 2.5 Å, and to H within 2.45, 2.2 and 2.25, and H to O within 1.3.", "film's_making": "The film is modelled by 8 cubic, periodic and stoichiometric cells of 168 atoms, with no surface and no hydrogen of their own. A learned potential cooled each from a melt, at 3 K/ps from 1,900 to 700 K, at no pressure. r²SCAN relaxed the cells to zero pressure, though a cube keeps a shear stress of about 1 GPa, and aged them: it put a vacancy (neutral, and +2) or a proton at each O, or a hydride beside each metal atom, relaxed, undid that and relaxed again, and kept any form that was over 0.04 eV lower with no O–O or metal–metal bond. A wider search can still find lower ones. A sputtered or ALD film isn't made so, and its structure may differ.", "known_errors": "Against PySCF's r²SCAN with all electrons in 11 small molecules, the gradients at In, Ga and Zn were on average 10 to 12% too small with the usual potentials, and 2 to 4% with semicore ones, which free the next s and p shells. With either they were about 4% too small at O, and 3% too large at H. In four cells of amorphous InGaZnO₄, semicore potentials raised In's by 10%, Ga's by 9% and Zn's by 4%. No value here is corrected for that. In five defects' cells with the usual potentials, a cutoff of 600 eV or four k-points moved an element's in r²SCAN by under 1% on average. No larger cell was tried, and no second code has repeated a film.", "lab_check": "Against seven measured couplings of Zn, Ga and O in crystalline oxides and hydroxides, r²SCAN's median miss was 20%, which misses our bar of 15%, LAK's 20% and HSE06's 18%. r²SCAN's were 20 to 26% too small at three Ga, 43% at the one Zn, and up to 17% too large at three O. With semicore potentials, which we tried afterwards, its median miss was 18%. We found none at In or H, or in a film.", "series": "Quadrupole couplings: single H atoms in oxygen vacancies in amorphous InGaZnO₄ (cooled at 3 K/ps)", "cell": {"name": "cell 4, site 88", "atoms_with_no_defect": "In24 Ga24 Zn24 O96", "side_Å": 12.76, "film's_density_g/cm³": 5.88}, "charge": "+1", "hydrogen_is": "H on metal", "metals_about_the_vacant_site_in_the_perfect_film": "In2Ga", "atoms_within_4_Å_of_the_defect_or_described_below,_by_their_numbers_in_this_cell,_xyz_in_Å": "the vacant site: -0.12 -0.28 0.03; H 167: 0.00 0.00 0.00; Ga 47: 0.12 1.30 1.01; In 2: -0.11 -0.08 -2.01; In 20: 1.27 -2.22 0.36; O 84: -1.52 1.99 0.63; O 122: 1.52 -1.42 -1.66; O 103: 2.28 -0.69 1.39; O 133: -0.05 -2.09 2.26; O 118: 1.58 1.31 -2.01; O 129: 0.26 1.06 2.82; O 96: 1.47 2.57 0.65; O 99: -2.42 -2.39 0.16; O 152: -1.71 -1.42 -2.58; O 135: -3.32 0.26 -0.47; Ga 33: -2.99 -1.33 -1.29; O 128: -1.51 1.44 -2.71; Zn 62: -2.39 -1.77 2.14; In 4: 1.31 -0.80 3.29; In 19: 3.26 -0.04 -1.78; O 132: 0.35 -3.96 -0.18; Ga 34: 1.46 3.11 -1.65; In 11: -2.90 2.26 -1.13", "nuclei": [{"nucleus": "²H of atom 167", "is": "an H on metal", "neighbours_(and_how_many_O_each_metal_has)": "Ga at 1.65 Å (3 O), In at 2.02 Å (5 O); nearest O at 2.58 and 2.66 Å", "C_Q_MHz": {"r²SCAN": 0.065, "LAK": 0.067, "HSE06": 0.067}, "η": {"r²SCAN": 0.34, "LAK": 0.34, "HSE06": 0.35}}, {"nucleus": "¹⁷O of atom 103", "is": "the most changed O within 4 Å", "neighbours_(and_how_many_O_each_metal_has)": "In at 2.10 Å (5 O), In at 2.14 Å (6 O), In at 2.15 Å (6 O)", "from_the_defect_Å": 2.76, "in_the_perfect_film": "In at 2.10 Å (6 O), In at 2.13 Å (6 O), In at 2.14 Å (6 O)", "moved_from_there_Å": 0.12, "in_the_perfect_film_in_r²SCAN": {"C_Q_MHz": 4.22, "η": 0.5}, "C_Q_MHz": {"r²SCAN": 3.7, "LAK": 3.4, "HSE06": 3.94}, "η": {"r²SCAN": 0.5, "LAK": 0.53, "HSE06": 0.48}}, {"nucleus": "⁷¹Ga of atom 47", "is": "the nearest metal to an H on metal", "neighbours": "O at 1.81, 1.83 and 1.89 Å; H at 1.65 Å; nearest metal Zn at 3.04 Å", "from_the_defect_Å": 1.65, "in_the_perfect_film": "O at 1.82, 1.84, 1.84 and 1.93 Å; nearest metal Zn at 3.05 Å", "moved_from_there_Å": 0.06, "in_the_perfect_film_in_r²SCAN": {"C_Q_MHz": 11.3, "η": 0.97}, "C_Q_MHz": {"r²SCAN": -13.5, "LAK": -13.6, "HSE06": -14.1}, "η": {"r²SCAN": 0.48, "LAK": 0.5, "HSE06": 0.53}}], "other_atoms_within_4_Å": {"columns": "the atom (and its neighbours), its distance from the defect in Å, C_Q in MHz in the perfect film in r²SCAN, the same here in r²SCAN, LAK and HSE06, and η here in r²SCAN", "rows": ["In 2 (5 O and 1 H, was 6 O) 2.02 -226 -154 -153 -165 0.76", "In 20 (5 O, was 6 O) 2.41 -252 -344 -342 -365 0.76", "O 84 (InGa2) 2.58 5.38 5.31 4.96 5.51 0.48", "O 122 (In4, was In4Zn) 2.61 -2.33 3.01 2.81 3.14 0.60", "O 133 (In2GaZn) 2.87 -2.53 -2.52 -2.36 -2.69 0.94", "O 118 (In2GaZn) 2.87 -2.50 2.38 2.24 2.50 0.90", "O 129 (In2GaZn) 3.02 -2.27 -2.62 -2.50 -2.72 0.88", "O 96 (Ga2Zn, was Ga3Zn) 3.03 -2.76 3.29 3.17 3.35 0.78", "O 99 (In2GaZn) 3.12 2.10 2.14 2.00 2.17 0.13", "O 152 (In3Ga) 3.25 4.27 4.71 4.47 4.87 0.12", "O 135 (InGa2) 3.29 6.19 6.02 5.63 6.22 0.15", "Ga 33 (4 O) 3.33 -15.0 -15.5 -15.6 -16.1 0.62", "O 128 (In3Zn) 3.42 -2.29 2.65 2.51 2.79 0.85", "Zn 62 (5 O) 3.44 -20.0 -21.0 -21.6 -22.0 0.51", "In 4 (6 O) 3.61 231 212 211 224 0.46", "In 19 (6 O) 3.72 -233 -241 -240 -254 0.78", "O 132 (In2Zn) 3.72 4.33 4.65 4.30 4.85 0.73", "Ga 34 (4 O, was 5 O) 3.81 17.2 18.7 18.9 19.2 0.56", "In 11 (6 O) 3.85 155 166 165 174 0.49"]}, "run_times": ["r²SCAN ground state, with core levels and field gradients, in VASP, 2 runs (168 atoms): 590 to 926 s each on 16 vCPUs (AMD EPYC, Intel Xeon).", "LAK ground state, with core levels and field gradients, in VASP (168 atoms): 687 s on 16 vCPUs (Intel Xeon).", "HSE06 ground state, with core levels and field gradients, in VASP (168 atoms): 3,109 s on 16 vCPUs (AMD EPYC)."]}